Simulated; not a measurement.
{"fragment": "NbH3Cp", "formula": "NbC5H8", "abbreviations": {"Cp": "cyclopentadienyl, C5H5"}, "face": "NbSi₂(10-12)", "about": "Part of a network of reactions for the thermal atomic layer deposition of NbSi2 on itself. The slab was cut from the crystal at rev-vdW-DF2's lattice (a = 4.810, c = 6.607 Å), and is 7.6 Å thick, with its lowest 52% of atoms held and Si outermost. In rev-vdW-DF2 it had the lowest surface energy, by only 1 to 3%, of 24 endings of 6 low-index faces that aren't polar, each in its smallest cell, at chemical potentials midway between those of the film's equilibria with its two neighbouring solids. In rev-vdW-DF2's tests of this slab with Cl, CO and an adatom, a finer k-mesh than the energies' moved an energy of adsorption by up to 0.006 eV (0.5%), a wider cell (where the site was the same) by 0.01 eV (1.0%), and more held layers by 0.03 eV (2.5%), where the percentages are of those energies' mean size.", "method": "Plane-wave PAW DFT. rev-vdW-DF2 made the structures and vibrations, from starts that learned potentials proposed, and r²SCAN+rVV10, optB88-vdW and RPBE are single points on those structures. optB88-vdW is close kin to rev-vdW-DF2, so their agreement shows little, and RPBE has no dispersion, so it binds large fragments too weakly. A star marks what is adsorbed. Each fragment is alone in its cell on a clean face, where a film that grows is crowded and rough. Energies are electronic, with no zero-point energy unless they say so. The slab is Nb27Si60, with its lowest 45 atoms held, in a cell of 1.53 nm² by 25 Å, with a dipole correction. Its k-mesh is 2×2 shifted for structures and 3×3 shifted for energies, which are extrapolated from a Gaussian smearing of 0.2 eV. Each energy had a search for lower electronic states. rev-vdW-DF2's also tested for a magnet, and the other methods have spin only where it found one. Free molecules and solids were relaxed in rev-vdW-DF2 too, in cells and meshes of their own, and each method has one cutoff for them and the slab. Atoms count as bonded within 1.22 times the sum of their covalent radii plus 0.1 Å, and hollows of different stacking aren't told apart. Wavenumbers are with the slab held still, so by the reduced mass the stretch of a bond to one of its atoms is too low, by up to about half where that atom is much the lighter.", "search": "The learned potential PET-MAD relaxed 112 starts, which were made by docking it at random sites. It then tried 96 changes to the lowest. Another learned potential relaxed 144 more starts. DFT relaxed 5 of the proposed structures.", "known_errors": ["Against 9 binding energies of H, O and small molecules on Ru, Rh and Ir, derived from measurements, the mean absolute error was 0.33 eV (29% of the mean size) in rev-vdW-DF2, 0.49 (43%) in r²SCAN+rVV10, 0.33 (29%) in optB88-vdW and 0.29 (25%) in RPBE. In rev-vdW-DF2, all of them were too strong. RPBE's error is mostly that of NH₃ and two alkanes, which it binds too weakly or not at all. In rev-vdW-DF2, 7 differences between them of over 0.2 eV (0.61 on average) were 25% off, and 100% had the right sign. So rev-vdW-DF2 missed our pass mark (0.2 eV and 25%, with differences under 50% off and 85% right in sign). Trends between faces are barely tested. No measured case had a halogen, a precursor or a large ligand, or was on Mo or a compound.", "In all 26 whole reactions that were checked against tabulated enthalpies (of metal halides, carbonyls and RuO₄), all four methods put the way from the gaseous precursor to the film too far uphill, by a mean 1.6 to 1.9 eV a molecule (47% to 57% of the mean size). Their spread doesn't show this error, and how it's shared among the steps is unknown.", "A random 75 early fragments were searched again, about three times as hard and from another seed. In rev-vdW-DF2 that found a state over 0.1 eV lower (3% of a mean formation energy) in 6 of them, by at most 0.8 eV. The larger ones among them had had about 50 to 65 starts on PET-MAD, where later ones have 112."], "first_starts_that_became_something_else_on_PET-MAD": {"NbH2(Cp)* + H*": 3, "NbH4(cyclo[CCHCHCHCH])*": 2, "NbHCp(H2)*": 1}, "formation_energy_eV": {"reaction": "Nb(solid) + 5 CH4(g) → NbH3(Cp)* + 6 H2(g)", "rev-vdW-DF2": 2.78, "r²SCAN+rVV10": 3.16, "optB88-vdW": 2.86, "RPBE": 4.53, "range": "1.75 eV, 53% of their mean size (0.38 eV without RPBE)", "signs": "agree"}, "in_rev-vdW-DF2": {"bonded": "Nb to 3 Nb and 3 Si; H to 1 Nb and 1 Si; H to 2 Nb (×2)", "bonds_to_the_slab_Å": {"Nb1–Si(s)": [2.52, 2.73, 2.86], "Nb1–Nb(s)": [3.01, 3.23, 3.49], "H12–Si(s)": [1.84], "H12–Nb(s)": [2.06], "H13–Nb(s)": [1.99, 2.15], "H14–Nb(s)": [1.98, 2.2]}, "own_bonds_Å": {"Nb1–C2": 2.4, "Nb1–C4": 2.39, "C2–C4": 1.43, "Nb1–C6": 2.4, "C4–C6": 1.43, "Nb1–C8": 2.41, "C6–C8": 1.43, "Nb1–C10": 2.4, "C2–C10": 1.42, "C8–C10": 1.43, "Nb1–H12": 1.9, "Nb1–H13": 2.02, "Nb1–H14": 1.91}, "bader_charge_e": -0.4, "bader_charges_e": {"Nb1": 1.32, "C2": -0.13, "C4": -0.14, "C6": -0.13, "C8": -0.14, "C10": -0.13}, "work_function_eV": {"clean": 4.98, "with_it": 4.29}, "d_band_centre_of_the_bonded_atoms_when_clean_eV": 0.61, "largest_move_of_a_slab_atom_Å": 1.57, "wavenumbers_cm-1": "45 64 74 127 146 188 326 346 351 589 596 623 682 702 799 814 815 823 826 888 895 978 995 997 1017 1047 1051 1061 1107 1165 1245 1261 1295 1349 1354 1412 1414 3132 3137 3147 3149 3159", "poses_and_their_eV_above_it_on_the_structures_mesh": [["Nb to 3 Nb and 3 Si; H to 1 Nb and 1 Si; H to 2 Nb (×2)", 0.0], ["Nb to 3 Nb and 3 Si; H to 2 Nb; H to 1 Nb and 1 Si; H to 1 Nb", 0.01], ["Nb to 2 Nb and 4 Si; H to 1 Nb (×2); H to 1 Si", 0.28], ["Nb to 4 Nb and 3 Si; H to 1 Nb and 1 Si (×2); H to 2 Nb", 0.43], ["Nb to 2 Nb and 3 Si; H to 1 Nb (×2); H to 1 Si", 0.53]], "structure_Å": "Nb1 0.00 0.00 0.71; C2 0.97 1.00 2.67; H3 1.89 1.56 2.58; C4 0.85 -0.40 2.91; H5 1.68 -1.10 3.06; C6 -0.53 -0.73 2.94; H7 -0.95 -1.72 3.11; C8 -1.28 0.46 2.71; H9 -2.36 0.55 2.73; C10 -0.35 1.53 2.53; H11 -0.60 2.56 2.32; H12 -0.82 -1.71 0.65; H13 -0.01 1.82 -0.17; H14 1.84 0.36 0.34; Si(s) 0.69 -0.85 -1.93; Nb(s) 1.68 1.60 -1.20; Nb(s) -1.65 -2.00 -1.21; Nb(s) 2.94 -1.23 -0.71; Si(s) -2.32 0.29 -0.23; Si(s) 0.69 -2.55 0.03; Nb(s) -1.44 2.69 -1.51"}, "notes_on_the_results": {"doubts": ["It moves an atom of the slab by 1.57 Å, so it doesn't simply lie on the face as that was cut."]}, "run_times": ["a search for a fragment's poses with the learned potential PET-MAD (101 atoms): 855 s on 16 vCPUs (AMD EPYC).", "relaxations with a learned potential, and not DFT (101 atoms): 39 s on one shared H100.", "rev-vdW-DF2 relaxation of a slab, 6 runs (87 to 101 atoms): 33 to 394 s each on 16 vCPUs (AMD EPYC, Intel Xeon).", "rev-vdW-DF2 single point on a slab, with a search for lower electronic states, 3 runs (87 to 101 atoms): 16 to 484 s each on 16 vCPUs (AMD EPYC, Intel Xeon).", "r²SCAN+rVV10 single point on a slab, with a search for lower electronic states, 2 runs (87 to 101 atoms): 89 to 234 s each on 16 vCPUs (AMD EPYC, Intel Xeon).", "optB88-vdW single point on a slab, with a search for lower electronic states, 2 runs (87 to 101 atoms): 48 to 80 s each on 16 vCPUs (AMD EPYC, Intel Xeon).", "RPBE single point on a slab, with a search for lower electronic states, 2 runs (87 to 101 atoms): 24 to 39 s each on 16 vCPUs (AMD EPYC).", "rev-vdW-DF2 force constants of an adsorbate by finite differences in the DFT code, 3 runs (101 atoms): 283 to 1,637 s each on 16 vCPUs (AMD EPYC, Intel Xeon)."]}